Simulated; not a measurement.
{"formula": "C2H7NO3S", "space_group": "P2_1/c", "property": "electric field gradients and quadrupole couplings", "method": {"name": "r²SCAN+rVV10", "program": "dft", "known_error": "In our tests on 74 crystals, 83 quadrupole couplings of various elements lay typically 10% from the measured ones, and within 25% four times in five, though small ones can be far off."}, "notes": ["The gradients are for atoms at rest. Vzz is the tensor's principal value of largest size. A coupling is the size of eQVzz/h, for the isotope's tabulated quadrupole moment Q (Stone, IAEA, INDC(NDS)-0833, 2021). A site's number counts its element's sites in the structure's order.", "Our tests had no ²H, and no ¹⁴N in a molecule. Where water or a CH₃, NH₃ or NH₄ group turns, a measured coupling is an average, and can be far smaller.", "The remaining notes are on the crystal's structure and ground state.", "In a crystal of molecules, the gap in r²SCAN+rVV10 was typically 35 to 45% narrower than by G₀W₀ in our tests."], "values": {"sites": {"C1": {"Vzz_1e21_V_per_m2": 1.53, "asymmetry": 0.77}, "C2": {"Vzz_1e21_V_per_m2": 3.44, "asymmetry": 0.41}, "H1": {"Vzz_1e21_V_per_m2": 2.63, "asymmetry": 0.03, "isotope": "2H", "quadrupole_coupling_size_MHz": 0.182, "highest_NQR_line_MHz": 0.138}, "H2": {"Vzz_1e21_V_per_m2": 2.81, "asymmetry": 0.08, "isotope": "2H", "quadrupole_coupling_size_MHz": 0.194, "highest_NQR_line_MHz": 0.149}, "H3": {"Vzz_1e21_V_per_m2": 2.6, "asymmetry": 0.03, "isotope": "2H", "quadrupole_coupling_size_MHz": 0.18, "highest_NQR_line_MHz": 0.136}, "H4": {"Vzz_1e21_V_per_m2": 2.7, "asymmetry": 0.07, "isotope": "2H", "quadrupole_coupling_size_MHz": 0.186, "highest_NQR_line_MHz": 0.143}, "H5": {"Vzz_1e21_V_per_m2": 2.53, "asymmetry": 0.04, "isotope": "2H", "quadrupole_coupling_size_MHz": 0.175, "highest_NQR_line_MHz": 0.133}, "H6": {"Vzz_1e21_V_per_m2": 3.03, "asymmetry": 0.03, "isotope": "2H", "quadrupole_coupling_size_MHz": 0.21, "highest_NQR_line_MHz": 0.159}, "H7": {"Vzz_1e21_V_per_m2": 2.69, "asymmetry": 0.06, "isotope": "2H", "quadrupole_coupling_size_MHz": 0.186, "highest_NQR_line_MHz": 0.143}, "O1": {"Vzz_1e21_V_per_m2": 12.1, "asymmetry": 0.13, "isotope": "17O", "quadrupole_coupling_size_MHz": 7.47, "highest_NQR_line_MHz": 2.23}, "O2": {"Vzz_1e21_V_per_m2": 12.3, "asymmetry": 0.07, "isotope": "17O", "quadrupole_coupling_size_MHz": 7.59, "highest_NQR_line_MHz": 2.27}, "O3": {"Vzz_1e21_V_per_m2": 12.3, "asymmetry": 0.08, "isotope": "17O", "quadrupole_coupling_size_MHz": 7.62, "highest_NQR_line_MHz": 2.28}, "N": {"Vzz_1e21_V_per_m2": 2.55, "asymmetry": 0.24, "Vzz_axis": "towards a neighbouring C", "isotope": "14N", "quadrupole_coupling_size_MHz": 1.26, "highest_NQR_line_MHz": 1.02}, "S": {"Vzz_1e21_V_per_m2": -1.48, "asymmetry": 0.68, "isotope": "33S", "quadrupole_coupling_size_MHz": 2.48, "highest_NQR_line_MHz": 1.33}}}, "structure": {"cell": {"a": 5.285, "b": 11.626, "c": 7.438, "beta": 93.74}, "sites": [["C", "4e", 0.1628, 0.0541, 0.3103], ["C", "4e", 0.2959, 0.5614, 0.8246], ["H", "4e", 0.0391, 0.5455, 0.2299], ["H", "4e", 0.0372, 0.6417, 0.6425], ["H", "4e", 0.1838, 0.101, 0.4377], ["H", "4e", 0.2399, 0.6083, 0.9426], ["H", "4e", 0.3071, 0.7162, 0.6912], ["H", "4e", 0.3042, 0.6017, 0.5526], ["H", "4e", 0.5015, 0.5516, 0.8342], ["O", "4e", 0.1504, 0.2477, 0.6441], ["O", "4e", 0.2697, 0.0827, 0.9762], ["O", "4e", 0.4365, 0.6596, 0.2903], ["N", "4e", 0.2309, 0.6352, 0.6656], ["S", "4e", 0.2946, 0.1455, 0.1477]], "relaxed_in": "r²SCAN+rVV10", "starting_structure": "a measured one from the Crystallography Open Database"}, "ground_state": {"method": "r²SCAN+rVV10", "program": "dft", "energy_above_hull_meV_per_atom": 105, "magnetic_order": "none"}, "notes_on_the_results": {"notes": ["By Löwdin's projections, N's p orbital along the axis of Vzz holds 1.26 electrons, and the two across it 1.41 each on average. These counts move charge from anions to cations, so they compare only between sites with like neighbours, and to about 0.03 electron. In our tests an imbalance of under 0.2 electron followed the gradient poorly.", "The remaining notes are on the crystal's structure and ground state.", "Its volume ends 6% smaller and its cell's c ends 6% shorter than in the measured structure from which it began. The calculation leaves out thermal and zero-point expansion."]}, "run_times": {"this_property": ["r²SCAN+rVV10 single point with electric field gradients (56 atoms, 84 k-points): 18 s on 16 vCPUs (AMD EPYC).", "r²SCAN+rVV10 single point (56 atoms, 84 k-points): 32 s on 16 vCPUs (Intel Xeon).", "Together these used 13 vCPU-minutes."]}}